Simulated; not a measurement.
{"subject": "A step of wet etching: the Ga–O bond of Ga(OH)₂(H₂O)–OGa(OH)₂(H₂O), attacked in water by water, with 3 further water molecules", "context": "The cluster is a free molecule that stands for one site of Ga₂O₃, with no lattice to hold it. A metal starts with at most four neighbours here, fewer than it has in many solids, and so may react far more easily than its film. Its levels include its uptake of water, which is taken to be fast, so they aren't like for like with a nonmetal's. It can take up only the case's own few waters, which it shares with any second metal, so it may still have too few. The etchant is met in rinses and every aqueous bath. Clusters and etchants are crossed systematically, so this needn't be a workable etch, and one step's rate isn't a film's etch rate.", "cluster_smiles": "[OH][Ga]([OH])(<-[OH2])[O:2][Ga:1]([OH])([OH])<-[OH2]", "etchant_smiles": "[OH2:3]", "numbered_atoms": "1 is the centre, 2 leaves it, and 3 or an atom like it attacks. Protons on N, O, S and halogens are free to move, so the names are of the starting forms.", "total_charge": 0, "method": {"search": "A learned potential (OrbMol-v2), with a correction for the solvent that we fitted to DFT, searched at random for the complexes, intermediates and saddles, with protons passing directly or by way of the other molecules. It kept only paths on which the named etchant breaks the named bond, though a water may bind the centre too, and which leave the cluster's other bonds whole. So an attack by another of the molecules, on another bond or on a capping group may be faster. It also left out structures with a further bridge to a metal, which can be much lower. Most of that search ran on a quicker network that we taught to copy the potential, which then refined the lowest. A second search tried more of the waters on each metal, and other ways of sharing them and their protons, at the minima and saddles of the likelier paths, and a third did so again at those that then seemed to decide the barrier. DFT converged those that seemed clearly lower, and ωB97M-V chose among them. B3LYP-D4 binds each of a metal's ligands about 10 kJ/mol more weakly than ωB97M-V. That, and its liking for H₃O⁺, were then allowed for in choosing those forms, the paths and the side wells. All structures are closed shells, so no path by way of radicals, or of the solid's own electrons and holes, was searched.", "structures_and_vibrations": "B3LYP-D4 in PySCF, in a C-PCM continuum of water with SMD's radii (but at least 2 Å for metals), then converged the lowest candidates, followed each saddle downhill to both its ends by relaxations in short steps, and gave the vibrations, by differences of its forces. Its basis is def2-SVP on H to F, and def2-TZVP on heavier atoms without the main groups' f functions, with diffuse functions on N, chalcogens and halogens. Every structure, vibration and energy here is from DFT or beyond. ", "energies": "Final energies are single points by PySCF, in the def2-TZVPD basis with density fitting, in SMD's continuum of water at 25 °C, with SMD18's radii for Br and I and at least 2 Å for each metal. Elements past Kr have def2's scalar-relativistic core potentials, and there is no other relativity, no spin–orbit coupling and no counterpoise correction. The second continuum is C-PCM, with 1.2 times the van der Waals radii (1.32 Å for H, and at least 2.4 Å for metals) and no surface tensions. The values in a vacuum are on the same structures. There most ions with two or more negative charges don't bind their last electrons, which only the basis holds in. CCSD(T) is a composite estimate of its basis limit in a vacuum, with ωB97M-V's solvation energy added: Hartree–Fock in quadruple zeta, MP2's correlation extrapolated from triple and quadruple zeta (both by PySCF), and Psi4's DLPNO-CCSD(T) less its local MP2 in triple zeta, with its normal cut-offs, but for a tight one on pairs and looser ones on triples. The bases are jun-cc-pV(n+d)Z for H, B to F and Al to Cl, cc-pwCVnZ for the d block, and aug-cc-pwCVnZ less its highest diffuse shell for the heavier p block, with core potentials from Cu on. The d block's outer cores and the heavier p block's d shells are correlated, and other cores are frozen. On 14 small reactions of ours, the local approximation was 0.014 eV (0.6% of their mean size) from canonical CCSD(T) on average, and at most 0.04 eV (3%), and bound every complex a little too weakly.", "charges_and_bond_orders": "Charges, Wiberg's bond orders (both in intrinsic atomic orbitals) and frontier levels are ωB97M-V's in SMD. Atoms are numbered by their lines in that point's own structure, and angles are in degrees.", "free_energies": "A free energy adds to each method's energy the zero-point and thermal terms of a rigid rotor and harmonic oscillator, with Grimme's free-rotor entropy for soft modes, at 1 mol/L. Each state is the lowest arrangement that was found for it, with no symmetry number or entropy of conformers, so values are for one bond. Changes of conformer and of hydrogen bonds, the moves of protons away from an intermediate's centre or within the reactants' and products' complexes, and a metal's uptake of water are all taken to be fast.", "barriers_and_rates": "The barrier is the largest rise in free energy along the path, from the separate reactants, their complex, or any intermediate that is reached before that rise's top. B3LYP-D4, with estimated thermal terms, judges which minima off the path are so reached. But where such a minimum seemed deep enough to raise the barrier, and its way in lay within about 30 kJ/mol of that top, ωB97M-V at 25 °C settles it for all methods. Every method's barrier is along the path that is lowest by ωB97M-V, which needn't be its own lowest. Rates are Eyring's, with no tunnelling or recrossing. The continuum is that of pure water at 25 °C at every temperature, which is a rough stand-in for a hot or concentrated bath, and its own entropy is counted in the energy. Bringing molecules together costs a gas's entropy here, so a barrier from the separate reactants probably grows too fast with temperature, by roughly 15 kJ/mol in 100 K, and these rates give no reliable activation energy."}, "known_errors": "These calculations missed their check against measurements, in every method. On 31 measured rates of molecules in water, ωB97M-V's barriers are 13 kJ/mol (17%) off on average, which is over a hundredfold in rate. It orders 49 of 53 clearly different pairs of molecules' rates rightly, but its differences are about as far off as the measured ones are large. Against 19 etch rates of Si, Ge and their compounds, each taken as one site's barrier, it's 27 kJ/mol (30%) off, and orders only 16 of 21 clear pairs rightly, so it doesn't predict selectivities. Its 22 activation energies are 30 kJ/mol (51%) too low on average. No molecule tested an oxidation, fluoride's attack on Si, or any bond of Si or Ge but Si–O, and nothing tested HfO₂, ZrO₂, a low-k film or any III–V compound but AlN. For metals, ωB97M-V's barriers are 15 kJ/mol (29%) too low on average for eight exchanges on dissolved Al and Ga. Against nine etch rates of metals' oxides they are 44 (54%) too low, and order only 8 of 14 clear pairs rightly. In our own tests, three new searches in place of the one, with an earlier and less thorough way of following them up, moved 102 barriers by 4 kJ/mol (6%) on average, 13 of them by over 10, and by at most 26. Converging and vibrating the structures again in a triple-zeta basis on every atom moved 21 smaller cases' barriers by 1.2 kJ/mol (1.4%) on average, and by at most 4. The forces leave out the grid's response. Adding it, on a finer grid, moved 34 structures' free energies by 0.3 kJ/mol on average (0.4% of a typical barrier), and by at most 3.", "separate_reactants": {"about": "The zero of every level is the cluster alone at 1 mol/L, and the etchant together with its waters at 13.8 mol/L, which is pure water's 55.3 shared among such clusters, each in the continuum. The cluster's form has OH(Ga) and OH(Ga)(Ga) in place of the named form's O(Ga)(Ga) and OH₂(Ga), since none was found that is clearly lower by ωB97M-V. Its metal has taken up no more water there, so the other levels include any that it then binds.", "cluster": {"centre": "Ga6", "centre's_charge": 1.41, "centre's_neighbours": [{"atoms": "Ga6–O5", "group": "OH(Ga), which leaves", "length_ang": 1.939, "bond_order": 0.45, "charge": -0.82, "hydrogen_bonds_accepted": 0}, {"atoms": "Ga6–O7", "group": "OH", "length_ang": 1.832, "bond_order": 0.71, "charge": -0.93, "hydrogen_bonds_accepted": 0, "angle_from_the_leaving_atom": 109}, {"atoms": "Ga6–O8", "group": "OH", "length_ang": 1.834, "bond_order": 0.71, "charge": -0.94, "hydrogen_bonds_accepted": 0, "angle_from_the_leaving_atom": 111}, {"atoms": "Ga6–O9", "group": "OH", "length_ang": 1.877, "bond_order": 0.58, "charge": -0.85, "hydrogen_bonds_accepted": 1, "angle_from_the_leaving_atom": 97}], "highest_filled_eV": -10.924, "lowest_empty_eV": 0.273}, "etchant_with_its_waters": {"molecules": "4 H₂O", "highest_filled_eV": -11.552}}, "mechanism": "hydrolysis, in which the metal's uptake of water isn't counted as a step of its own", "lowest_path_found": [{"point": "the reactants' complex", "molecules": "Ga₂H₈O₇ + 4 H₂O", "free_energy_at_25_C_kJ_per_mol": {"ωB97M-V": -4.9, "PBE0-D3(BJ)": -13.0, "r²SCAN-D4": -17.0, "LC-ωPBE-D3(BJ)": -5.1, "ωB97M-V in C-PCM": -12.3}, "energy_without_thermal_terms_by_ωB97M-V_kJ_per_mol": -71.3, "centre": "Ga6", "centre's_charge": 1.38, "centre's_neighbours": [{"atoms": "Ga6–O5", "group": "OH(Ga), which leaves", "length_ang": 1.919, "bond_order": 0.47, "charge": -0.84, "hydrogen_bonds_accepted": 0}, {"atoms": "Ga6–O7", "group": "OH", "length_ang": 1.852, "bond_order": 0.65, "charge": -0.89, "hydrogen_bonds_accepted": 1, "angle_from_the_leaving_atom": 108}, {"atoms": "Ga6–O8", "group": "OH", "length_ang": 1.854, "bond_order": 0.63, "charge": -0.88, "hydrogen_bonds_accepted": 1, "angle_from_the_leaving_atom": 105}, {"atoms": "Ga6–O13", "group": "OH", "length_ang": 1.842, "bond_order": 0.7, "charge": -0.94, "hydrogen_bonds_accepted": 0, "angle_from_the_leaving_atom": 108}]}, {"point": "saddle 1", "what": "Between the two ends of its descents, Ga6–O5 breaks.", "that_mode_mostly_changes": ["O5–Ga6"], "free_energy_at_25_C_kJ_per_mol": {"ωB97M-V": 26.4, "PBE0-D3(BJ)": 23.1, "r²SCAN-D4": 14.0, "LC-ωPBE-D3(BJ)": 30.1, "ωB97M-V in C-PCM": 14.0}, "energy_without_thermal_terms_by_ωB97M-V_kJ_per_mol": -45.1, "centre": "Ga6", "centre's_charge": 1.34, "centre's_neighbours": [{"atoms": "Ga6–O5", "group": "OH(Ga), which leaves", "length_ang": 2.584, "bond_order": 0.16, "charge": -0.87, "hydrogen_bonds_accepted": 0}, {"atoms": "Ga6–O7", "group": "OH", "length_ang": 1.872, "bond_order": 0.6, "charge": -0.86, "hydrogen_bonds_accepted": 1, "angle_from_the_leaving_atom": 78}, {"atoms": "Ga6–O8", "group": "OH", "length_ang": 1.838, "bond_order": 0.71, "charge": -0.93, "hydrogen_bonds_accepted": 0, "angle_from_the_leaving_atom": 77}, {"atoms": "Ga6–O9", "group": "OH₂", "length_ang": 1.965, "bond_order": 0.43, "charge": -0.72, "hydrogen_bonds_accepted": 0, "angle_from_the_leaving_atom": 83}, {"atoms": "Ga6–O11", "group": "OH", "length_ang": 1.881, "bond_order": 0.61, "charge": -0.89, "hydrogen_bonds_accepted": 1, "angle_from_the_leaving_atom": 177}]}, {"point": "the products' complex", "molecules": "2 GaH₅O₄ + 3 H₂O", "free_energy_at_25_C_kJ_per_mol": {"ωB97M-V": 4.5, "PBE0-D3(BJ)": -6.9, "r²SCAN-D4": -10.5, "LC-ωPBE-D3(BJ)": 3.1, "ωB97M-V in C-PCM": -5.4}, "energy_without_thermal_terms_by_ωB97M-V_kJ_per_mol": -61.2, "centre": "Ga6", "centre's_charge": 1.38, "centre's_neighbours": [{"atoms": "Ga6–O5", "group": "OH(Ga), which leaves", "length_ang": 3.769, "bond_order": 0, "charge": -0.87, "hydrogen_bonds_accepted": 1}, {"atoms": "Ga6–O7", "group": "OH", "length_ang": 1.849, "bond_order": 0.66, "charge": -0.88, "hydrogen_bonds_accepted": 1}, {"atoms": "Ga6–O8", "group": "OH", "length_ang": 1.838, "bond_order": 0.72, "charge": -0.93, "hydrogen_bonds_accepted": 0}, {"atoms": "Ga6–O9", "group": "OH", "length_ang": 1.856, "bond_order": 0.62, "charge": -0.88, "hydrogen_bonds_accepted": 1}, {"atoms": "Ga6–O13", "group": "OH₂", "length_ang": 1.937, "bond_order": 0.46, "charge": -0.73, "hydrogen_bonds_accepted": 0}]}], "barrier": {"at_25_C_kJ_per_mol": {"ωB97M-V": 31.3, "PBE0-D3(BJ)": 36.2, "r²SCAN-D4": 31.0, "LC-ωPBE-D3(BJ)": 35.3, "ωB97M-V in C-PCM": 26.2}, "range_over_the_methods_kJ_per_mol": 10.0, "that_range_as_percent_of_ωB97M-V's_barrier": 32, "by_ωB97M-V_it_runs": "from the reactants' complex to saddle 1", "its_parts_by_ωB97M-V_kJ_per_mol": {"energy_in_a_vacuum": 36.8, "the_continuum": -10.6, "zero_point_energy": 0.6, "thermal_enthalpy": -3.5, "minus_T_times_entropy": 8.0}, "the_same_rise_by_the_structures'_B3LYP-D4_kJ_per_mol": 40.3}, "rates": [{"celsius": 25, "barrier_by_ωB97M-V_kJ_per_mol": 31.3, "log10_of_the_rate_per_second_in_pure_water": {"ωB97M-V": 7.3, "PBE0-D3(BJ)": 6.5, "r²SCAN-D4": 7.4, "LC-ωPBE-D3(BJ)": 6.6, "ωB97M-V in C-PCM": 8.2}}, {"celsius": 80, "barrier_by_ωB97M-V_kJ_per_mol": 38.2, "log10_of_the_rate_per_second_in_pure_water": {"ωB97M-V": 7.2, "PBE0-D3(BJ)": 7.3, "r²SCAN-D4": 8.1, "LC-ωPBE-D3(BJ)": 6.7, "ωB97M-V in C-PCM": 8.8}}, {"celsius": 160, "barrier_by_ωB97M-V_kJ_per_mol": 55.5, "log10_of_the_rate_per_second_in_pure_water": {"ωB97M-V": 6.3, "PBE0-D3(BJ)": 6.7, "r²SCAN-D4": 7.8, "LC-ωPBE-D3(BJ)": 5.8, "ωB97M-V in C-PCM": 7.8}}], "net_reaction": {"about": "That bond's reaction with the neutral reagent, between separate molecules in the continuum with no explicit water, each at 1 mol/L but for water, which is pure. The form of [OH][Ga]([OH])(<-[OH2])[O][Ga]([OH])([OH])<-[OH2] that is used has OH(Ga) and OH(Ga)(Ga) in place of the named form's O(Ga)(Ga) and OH₂(Ga), since none was found that is clearly lower by ωB97M-V. Against eight measured equilibria, ωB97M-V's net reactions are 28 kJ/mol (109%) too favourable for the four in which HF replaces a borate's OH, and 6 (47%) off on average for the rest.", "smiles": "O + [OH][Ga]([OH])(<-[OH2])[O][Ga]([OH])([OH])<-[OH2] >> [OH][Ga]([OH])([OH])<-[OH2] + [OH][Ga]([OH])([OH])<-[OH2]", "free_energy_at_25_C_kJ_per_mol": {"ωB97M-V": 36.5, "PBE0-D3(BJ)": 42.8, "r²SCAN-D4": 43.5, "LC-ωPBE-D3(BJ)": 40.7, "CCSD(T)": 33.5, "ωB97M-V in C-PCM": 45.7}, "energy_without_thermal_terms_by_ωB97M-V_kJ_per_mol": 60.7}, "starts_in_the_search": 12192, "series": ["M(OH)₂(H₂O)–OM(OH)₂(H₂O), in which what changes is the element M", "Ga(OH)₂(H₂O) bound to a metal through O, in which what changes is the group that leaves", "Ga(OH)₂(H₂O)–OGa(OH)₂(H₂O) with each etchant"], "structures_ang": {"the separate cluster": ["O 1.829 2.489 -0.461", "Ga 1.471 0.730 -0.141", "O 2.714 -0.422 0.533", "O 0.746 0.030 -1.801", "O -0.100 0.501 0.913", "Ga -1.628 -0.670 0.683", "O -3.132 0.210 1.251", "O -1.444 -2.190 1.691", "O -1.469 -0.899 -1.173", "H 2.620 2.787 0.013", "H 3.601 -0.238 0.189", "H -0.212 -0.399 -1.641", "H 0.670 0.684 -2.516", "H -3.333 0.975 0.692", "H -0.655 -2.691 1.438", "H -0.054 0.915 1.790", "H -1.624 -1.813 -1.457"], "the reactants' complex": ["O 2.584 -1.538 -1.196", "Ga 1.611 -0.680 0.086", "O 2.047 -0.778 1.874", "O 1.661 1.223 -0.198", "O -0.183 -1.203 -0.183", "Ga -1.431 -0.483 -1.450", "O -2.011 1.152 -0.799", "O -0.447 -0.167 -2.989", "O 1.376 1.732 -2.719", "O -1.490 -1.688 2.069", "O -0.371 2.185 1.057", "O -0.041 0.353 3.135", "O -2.854 -1.646 -1.570", "H 3.529 -1.332 -1.133", "H 2.198 -1.689 2.170", "H 0.893 1.684 0.302", "H 1.578 1.488 -1.177", "H -2.956 1.142 -0.587", "H -0.018 -0.969 -3.323", "H 0.668 1.042 -2.889", "H 0.957 2.587 -2.901", "H -2.425 -1.466 1.943", "H -1.112 -0.943 2.598", "H -1.062 1.806 0.445", "H -0.365 1.607 1.853", "H 0.801 -0.053 2.789", "H 0.116 0.566 4.067", "H -0.662 -1.433 0.670", "H -2.591 -2.500 -1.946"], "the products' complex": ["O -0.389 2.404 1.324", "Ga 1.085 1.301 1.498", "O 2.494 1.874 2.526", "O 1.677 1.182 -0.336", "O 0.567 -0.397 2.053", "Ga -0.404 -1.517 -1.413", "O 1.288 -2.247 -1.563", "O -1.788 -2.393 -2.247", "O -0.197 0.286 -1.803", "O -2.209 1.681 -0.470", "O -3.300 -0.526 0.651", "O 3.324 -0.827 -0.612", "O -0.948 -1.672 0.439", "H -0.788 2.616 2.181", "H 2.774 2.769 2.282", "H 0.916 0.860 -0.965", "H 2.403 0.486 -0.443", "H 1.299 -3.202 -1.401", "H -1.693 -2.377 -3.211", "H -0.980 0.798 -1.500", "H 1.314 -0.936 2.357", "H -2.703 2.455 -0.778", "H -1.558 2.015 0.214", "H -3.024 0.348 0.271", "H -3.580 -0.336 1.560", "H 2.617 -1.427 -0.988", "H 3.994 -0.745 -1.308", "H -0.322 -1.184 1.094", "H -1.870 -1.289 0.588"]}, "run_times": ["search by a learned potential (OrbMol-v2) plus a model of solvation (29 atoms): 943 s on 32 vCPUs (AMD EPYC).", "convergence of saddles, with the descents to their ends, by B3LYP-D4 in C-PCM water, in PySCF (29 atoms): 920 s on 16 vCPUs (Intel Xeon).", "relaxation of the lowest candidates by B3LYP-D4 in C-PCM water, in PySCF, 2 runs (29 atoms): 470 to 543 s each on 16 vCPUs (AMD EPYC).", "search by a learned potential (OrbMol-v2) plus a model of solvation, 7 runs (12 to 29 atoms): 89 to 784 s each on 16 vCPUs (AMD EPYC, Intel Xeon).", "vibrations by B3LYP-D4 in C-PCM water, in PySCF, 3 runs (29 atoms): 822 to 1,503 s each on 32 vCPUs (AMD EPYC).", "def2-TZVPD single points in PySCF, in four functionals in SMD water, and in ωB97M-V also in C-PCM and a vacuum, 3 runs (29 atoms): 1,071 to 1,095 s each on 8 vCPUs (AMD EPYC).", "relaxation of the lowest candidates by B3LYP-D4 in C-PCM water, in PySCF, 2 runs (17 atoms): 190 to 328 s each on 8 vCPUs (Intel Xeon).", "vibrations by B3LYP-D4 in C-PCM water, in PySCF, 2 runs (17 atoms): 333 to 353 s each on 16 vCPUs (AMD EPYC, Intel Xeon).", "def2-TZVPD single points in PySCF, in four functionals in SMD water, and in ωB97M-V also in C-PCM and a vacuum, 5 runs (3 to 17 atoms): 18 to 477 s each on 4 vCPUs (AMD EPYC).", "relaxation of the lowest candidates by B3LYP-D4 in C-PCM water, in PySCF, 3 runs (3 to 12 atoms): 17 to 134 s each on 4 vCPUs (AMD EPYC).", "vibrations by B3LYP-D4 in C-PCM water, in PySCF, 3 runs (3 to 12 atoms): 7 to 235 s each on 4 vCPUs (AMD EPYC, Intel Xeon).", "search by a learned potential (OrbMol-v2) plus a model of solvation, 2 runs (3 to 10 atoms): 10 to 220 s each on 4 vCPUs (AMD EPYC)."]}